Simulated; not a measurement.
{"series": "The I1 stacking fault on (0 0 0 1) in hcp Co, by normal strain", "what_changes": "the normal strain", "about": "These values are gathered from the members' own records, and the series may have further members that aren't given here. A pair of members is compared in the methods that have both. The methods disagree on it if two put it in opposite orders, each by more than any stated margin, and it's otherwise too close to tell if one is within that margin. Signs are counted likewise. A percentage is null where the mean size is within the margin. Agreement between methods doesn't show that they're right.", "quantities": [{"quantity": "the fault's energy, in mJ/m²", "methods_and_checks": [{"for": ["−3% of normal strain", "+3% of normal strain"], "about": "The strain lies along the normal, with the plane's lattice held. Against measured intrinsic faults in eight fcc metals, three of them from compilations, the median error was 7% (11 mJ/m²) in r²SCAN, 9% in PBEsol and 21% in RPBE. Other stackings weren't checked, nor any hcp metal but Co. The effect of strain or of carriers hasn't been checked against measurements."}, {"for": ["none"], "about": "Against measured intrinsic faults in eight fcc metals, three of them from compilations, the median error was 7% (11 mJ/m²) in r²SCAN, 9% in PBEsol and 21% in RPBE. Other stackings weren't checked, nor any hcp metal but Co."}], "members": [{"member": "−3% of normal strain"}, {"member": "none"}, {"member": "+3% of normal strain"}]}]}